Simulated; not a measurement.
{"material": "amorphous Dy₀.₇Zr₀.₃O₁.₄₁N₀.₁₆ on InSb", "family": "amorphous insulators on silicon, germanium and other cubic channels", "design": {"channel": "InSb", "host": "Dy", "guest": "Zr", "share": 0.3, "nitrogen": 0.1}, "what": "one periodic stack of amorphous Dy₀.₇Zr₀.₃O₁.₄₁N₀.₁₆ and InSb(001), with two interfaces", "formula": "Dy47In48Zr20N11O106Sb40", "method": "A stack is periodic, with two abrupt interfaces on InSb(001), and has no native oxide, interlayer, hydrogen or fixed charge. Both of the channel's faces end in In. The insulator has just enough extra anions to take the electrons of the faces' cut bonds. The insulator was melted and quenched between the faces by the learned potential PET-MAD, with every mass set to 25 u, under restraints that keep the channel whole, its back bonds free of anions, the anions apart and the film unpolarised. Then r²SCAN relaxed it for up to about eight steps at one k-point, with the channel's inner planes held, and lined up the two sides by the potentials at their atoms. The insulator's edges are medians over 6 cells of the glass alone, which PET-MAD quenched and r²SCAN relaxed. They are from PBE0 with 1/ε∞ of exact exchange, in one snapshot of PET-MAD's zero-point and 300 K vibrations. The channel's edges are HSE06's at r²SCAN's lattice, with the valence edge raised as spin–orbit coupling raises r²SCAN's. The code is our DFT code, but for the channel's lattice and spin–orbit shift and the glass's ε∞, which are VASP's.", "check_against_measurements": {"summary": "This method failed its check, against internal photoemission from one group on 12 channels and photoemission from seven groups on silicon. Between channels, a change in the insulator's conduction edge over the channel's valence edge was 0.68 eV off (root mean square), where 0.5 was allowed and predicting no change gives 0.70. A change of insulator was 0.69 eV off for electrons, against 0.64, and 0.87 for holes, against 0.92. Without silica, both were about twice as far off as predicting no change. Against internal photoemission, the conduction edges of insulators other than silica lay 0.5 eV too low on silicon, on average, and 0.5 eV too high on germanium. Barriers for holes were 0.7 eV too high on average, and Al₂O₃'s and HfO₂'s on silicon 0.9 to 2.3 eV too high. Nine of the alloy channels weren't compared, SiGe among them. The channel's gap, which the barrier for electrons subtracts, is unchecked, as are the density, the permittivity and the bonds.", "properties": {}}, "known_limit": "Where our DFT code holds a lanthanide's 4f shell in the core, it uses pslibrary's PAW files with an added f projector. That projector was set by agreement with VASP, so a repeat in VASP isn't wholly independent.", "caveats": ["The potential feels no long-range field, and it sets where the ions near the interface end up, and so the interface's dipole. Melting eight pairs again in r²SCAN moved their mean barriers by up to 0.7 eV, and the standard errors leave that out.", "A stack has a gap if r²SCAN gives it over 0.3 eV at its one k-point. The others are averaged in, and the mean is unsound if they are the majority.", "The learned potential treated Dy as Y. DFT has Dy with its 4f shell in the core, so the edges leave out any 4f levels.", "By our own rule, a cell is partly crystallised if its cations' strongest Bragg peak is over half a perfect crystal's. Glassy ones have 0.15 to 0.4 of it, and some lie between.", "The hybrid's gaps of these glasses can miss those of real films by about 2 eV either way. Silica's is 9.9 eV against a measured 8.9 (Afanas'ev and Stesmans, 2000)."], "caution": "Some of these results are doubtful; see the notes after them.", "this_stack": {"electron_barrier_ev": 2.911, "hole_barrier_ev": 1.695, "r2scan_gap_at_one_k_point_ev": 0.973}, "mean_of_all_stacks": {"electron_barrier_ev": 2.885, "hole_barrier_ev": 1.721, "percent_with_a_gap": 80.0}, "partly_crystallised": false, "strongest_bragg_peak_of_the_cations": 0.252, "mean_atom_of_the_channel_faces": {"bonds_to_insulator_anions": 2.062, "bonds_to_insulator_cations": 0.25, "bonds_along_the_face": 0.0, "share_with_under_four_bonds": 0.062}, "largest_force_left_ev_angstrom": 0.125, "quench_ps": 13.8, "structure_from_learned_potential": {"lattice_angstrom": [[13.113, 0.0, 0.0], [0.0, 13.113, 0.0], [0.0, 0.0, 34.913]], "sites_fractional": [["In", 0.028, 0.0416, 0.4654], ["In", 0.2234, 0.2458, 0.4709], ["In", 0.9796, 0.4894, 0.4629], ["In", 0.284, 0.7673, 0.4657], ["In", 0.4663, 0.966, 0.4532], ["In", 0.7941, 0.2545, 0.4872], ["In", 0.5254, 0.5105, 0.4756], ["In", 0.7219, 0.729, 0.4692], ["Sb", 0.1219, 0.3759, 0.4182], ["Sb", 0.3692, 0.1381, 0.4247], ["Sb", 0.1236, 0.8719, 0.4281], ["Sb", 0.3803, 0.6114, 0.4219], ["Sb", 0.6433, 0.3663, 0.4338], ["Sb", 0.873, 0.1357, 0.4237], ["Sb", 0.6355, 0.8766, 0.4193], ["Sb", 0.8663, 0.6296, 0.4219], ["In", 0.9985, 0.2497, 0.3738], ["In", 0.2486, 0.0007, 0.3768], ["In", 0.0011, 0.7515, 0.3758], ["In", 0.2522, 0.5007, 0.3742], ["In", 0.5093, 0.2596, 0.3788], ["In", 0.7567, 0.0054, 0.3747], ["In", 0.4994, 0.7463, 0.3764], ["In", 0.7438, 0.4932, 0.3769], ["Sb", 0.125, 0.125, 0.3286], ["Sb", 0.375, 0.375, 0.3286], ["Sb", 0.125, 0.625, 0.3286], ["Sb", 0.375, 0.875, 0.3286], ["Sb", 0.625, 0.125, 0.3286], ["Sb", 0.875, 0.375, 0.3286], ["Sb", 0.625, 0.625, 0.3286], ["Sb", 0.875, 0.875, 0.3286], ["In", 0.0, 0.0, 0.2817], ["In", 0.25, 0.25, 0.2817], ["In", 0.0, 0.5, 0.2817], ["In", 0.25, 0.75, 0.2817], ["In", 0.5, 0.0, 0.2817], ["In", 0.75, 0.25, 0.2817], ["In", 0.5, 0.5, 0.2817], ["In", 0.75, 0.75, 0.2817], ["Sb", 0.125, 0.375, 0.2347], ["Sb", 0.375, 0.125, 0.2347], ["Sb", 0.125, 0.875, 0.2347], ["Sb", 0.375, 0.625, 0.2347], ["Sb", 0.625, 0.375, 0.2347], ["Sb", 0.875, 0.125, 0.2347], ["Sb", 0.625, 0.875, 0.2347], ["Sb", 0.875, 0.625, 0.2347], ["In", 0.0, 0.25, 0.1878], ["In", 0.25, 0.0, 0.1878], ["In", 0.0, 0.75, 0.1878], ["In", 0.25, 0.5, 0.1878], ["In", 0.5, 0.25, 0.1878], ["In", 0.75, 0.0, 0.1878], ["In", 0.5, 0.75, 0.1878], ["In", 0.75, 0.5, 0.1878], ["Sb", 0.125, 0.125, 0.1408], ["Sb", 0.375, 0.375, 0.1408], ["Sb", 0.125, 0.625, 0.1408], ["Sb", 0.375, 0.875, 0.1408], ["Sb", 0.625, 0.125, 0.1408], ["Sb", 0.875, 0.375, 0.1408], ["Sb", 0.625, 0.625, 0.1408], ["Sb", 0.875, 0.875, 0.1408], ["In", 0.9974, 0.0034, 0.0921], ["In", 0.242, 0.2582, 0.0925], ["In", 0.9991, 0.4995, 0.0925], ["In", 0.2414, 0.7564, 0.091], ["In", 0.4896, 0.0109, 0.0955], ["In", 0.7556, 0.2467, 0.0907], ["In", 0.4937, 0.505, 0.0947], ["In", 0.7492, 0.7521, 0.0962], ["Sb", 0.1324, 0.3882, 0.0418], ["Sb", 0.3729, 0.1343, 0.0452], ["Sb", 0.1236, 0.8926, 0.0401], ["Sb", 0.3654, 0.6223, 0.0457], ["Sb", 0.6196, 0.3812, 0.048], ["Sb", 0.8883, 0.1299, 0.0388], ["Sb", 0.6286, 0.893, 0.0531], ["Sb", 0.8808, 0.6448, 0.0481], ["In", 0.0428, 0.2451, 0.9892], ["In", 0.2362, 0.046, 0.9925], ["In", 0.9656, 0.8034, 0.9933], ["In", 0.2782, 0.4912, 0.9856], ["In", 0.4826, 0.2723, 0.9991], ["In", 0.7649, 0.9795, 0.0007], ["In", 0.515, 0.7518, 0.0144], ["In", 0.7151, 0.5472, 0.0113], ["O", 0.4703, 0.459, 0.8594], ["O", 0.2672, 0.9574, 0.944], ["O", 0.7931, 0.5253, 0.9556], ["Zr", 0.1757, 0.1075, 0.6548], ["Dy", 0.4675, 0.7259, 0.5235], ["O", 0.0279, 0.1533, 0.6635], ["O", 0.9038, 0.3432, 0.7405], ["Dy", 0.622, 0.9185, 0.7881], ["Zr", 0.3545, 0.3917, 0.834], ["O", 0.2064, 0.717, 0.6916], ["Zr", 0.6673, 0.3866, 0.7584], ["Dy", 0.3945, 0.8893, 0.9135], ["Dy", 0.4069, 0.5704, 0.6631], ["Dy", 0.0643, 0.9799, 0.7447], ["O", 0.6339, 0.6769, 0.9016], ["O", 0.0895, 0.7566, 0.5585], ["Dy", 0.2729, 0.3467, 0.6794], ["O", 0.5626, 0.6217, 0.8177], ["Zr", 0.8637, 0.9498, 0.9133], ["O", 0.1477, 0.3944, 0.7192], ["O", 0.2984, 0.6824, 0.518], ["Zr", 0.2288, 0.221, 0.9099], ["Dy", 0.8888, 0.6657, 0.6553], ["Zr", 0.8734, 0.0336, 0.8032], ["Zr", 0.166, 0.4392, 0.7765], ["Dy", 0.5404, 0.3219, 0.6667], ["Dy", 0.4751, 0.7904, 0.7138], ["O", 0.6865, 0.2428, 0.7822], ["Dy", 0.0486, 0.5886, 0.5745], ["O", 0.5114, 0.0136, 0.9096], ["O", 0.8584, 0.619, 0.5896], ["Zr", 0.8637, 0.7981, 0.8334], ["O", 0.6223, 0.6591, 0.9814], ["Zr", 0.8383, 0.4663, 0.6037], ["O", 0.0007, 0.7176, 0.8437], ["O", 0.154, 0.5751, 0.7507], ["O", 0.8022, 0.1038, 0.6119], ["Dy", 0.9194, 0.5167, 0.7479], ["O", 0.9426, 0.3332, 0.9526], ["O", 0.43, 0.7262, 0.8843], ["O", 0.7506, 0.0244, 0.9426], ["Dy", 0.5571, 0.5344, 0.5797], ["Zr", 0.0254, 0.299, 0.6221], ["Dy", 0.4437, 0.5029, 0.7551], ["Zr", 0.8344, 0.3351, 0.6842], ["Dy", 0.9382, 0.2373, 0.8983], ["N", 0.4145, 0.8454, 0.4816], ["O", 0.8597, 0.7879, 0.8949], ["Dy", 0.6655, 0.5795, 0.6814], ["Dy", 0.7116, 0.6426, 0.7815], ["Dy", 0.1272, 0.5739, 0.6839], ["O", 0.3569, 0.5973, 0.7977], ["Zr", 0.7387, 0.2451, 0.588], ["N", 0.1494, 0.1507, 0.9572], ["O", 0.8502, 0.3049, 0.6238], ["N", 0.2187, 0.1776, 0.7054], ["O", 0.3712, 0.2311, 0.829], ["O", 0.0478, 0.6603, 0.6328], ["O", 0.7426, 0.0343, 0.7742], ["O", 0.615, 0.8714, 0.7288], ["O", 0.2129, 0.4631, 0.8331], ["Dy", 0.9011, 0.0414, 0.6627], ["O", 0.1729, 0.2685, 0.6342], ["Dy", 0.9044, 0.526, 0.8419], ["O", 0.386, 0.8151, 0.658], ["Dy", 0.7038, 0.1397, 0.7251], ["Zr", 0.6241, 0.5491, 0.8654], ["Dy", 0.5026, 0.1947, 0.7857], ["O", 0.4265, 0.4251, 0.6979], ["O", 0.886, 0.6587, 0.7847], ["Dy", 0.1199, 0.9944, 0.9127], ["O", 0.1093, 0.8116, 0.7548], ["Dy", 0.2798, 0.511, 0.5242], ["Dy", 0.0379, 0.8421, 0.6166], ["O", 0.0296, 0.2193, 0.5702], ["O", 0.9074, 0.9302, 0.722], ["O", 0.1344, 0.8524, 0.882], ["O", 0.425, 0.6325, 0.604], ["O", 0.2116, 0.3533, 0.5143], ["O", 0.5264, 0.37, 0.782], ["Zr", 0.5066, 0.7768, 0.6153], ["Dy", 0.1196, 0.8408, 0.8209], ["Dy", 0.633, 0.1367, 0.9228], ["Dy", 0.7531, 0.8506, 0.6928], ["N", 0.9924, 0.4273, 0.5885], ["Zr", 0.426, 0.7058, 0.8259], ["O", 0.7778, 0.477, 0.7816], ["Dy", 0.9532, 0.2867, 0.7989], ["N", 0.8132, 0.4973, 0.6608], ["Dy", 0.7077, 0.3849, 0.9328], ["O", 0.8945, 0.3563, 0.8518], ["Dy", 0.148, 0.4556, 0.8903], ["O", 0.1814, 0.9941, 0.7941], ["Dy", 0.2651, 0.7204, 0.5813], ["Zr", 0.3695, 0.1226, 0.7069], ["O", 0.7317, 0.801, 0.8025], ["O", 0.3965, 0.6436, 0.7226], ["O", 0.6131, 0.205, 0.6186], ["Zr", 0.5004, 0.6509, 0.933], ["O", 0.9997, 0.8881, 0.9395], ["O", 0.2574, 0.5019, 0.6574], ["O", 0.0573, 0.5252, 0.5135], ["O", 0.5965, 0.653, 0.4882], ["O", 0.9169, 0.3588, 0.4916], ["O", 0.9022, 0.8396, 0.5749], ["Dy", 0.851, 0.0162, 0.5635], ["O", 0.1219, 0.9645, 0.6825], ["O", 0.4616, 0.7851, 0.959], ["Dy", 0.1011, 0.0789, 0.5588], ["O", 0.5861, 0.1779, 0.8624], ["O", 0.735, 0.7471, 0.6368], ["Dy", 0.2553, 0.7035, 0.7553], ["O", 0.6958, 0.4144, 0.8698], ["N", 0.7741, 0.1741, 0.5379], ["O", 0.5204, 0.9345, 0.6257], ["O", 0.3194, 0.0169, 0.6686], ["O", 0.8155, 0.8452, 0.9717], ["O", 0.0092, 0.4587, 0.7959], ["O", 0.9837, 0.9773, 0.5194], ["O", 0.2841, 0.7877, 0.8115], ["Dy", 0.3557, 0.9417, 0.7938], ["O", 0.805, 0.7615, 0.5182], ["O", 0.2125, 0.853, 0.6206], ["O", 0.1869, 0.1212, 0.8701], ["O", 0.3523, 0.1072, 0.7658], ["O", 0.6122, 0.5365, 0.7391], ["O", 0.716, 0.9203, 0.5811], ["O", 0.9776, 0.6289, 0.708], ["Dy", 0.6471, 0.0351, 0.6241], ["N", 0.4048, 0.8213, 0.5741], ["O", 0.3785, 0.1833, 0.9082], ["O", 0.5454, 0.6924, 0.6679], ["O", 0.5294, 0.153, 0.7242], ["O", 0.1465, 0.5037, 0.9513], ["Zr", 0.759, 0.7711, 0.5798], ["O", 0.5791, 0.5008, 0.9227], ["O", 0.7617, 0.6091, 0.8457], ["N", 0.5767, 0.281, 0.9505], ["O", 0.9977, 0.5426, 0.8951], ["Dy", 0.0245, 0.7367, 0.9041], ["O", 0.9966, 0.0072, 0.6025], ["O", 0.2961, 0.3648, 0.8906], ["O", 0.358, 0.3549, 0.9748], ["O", 0.9137, 0.8345, 0.6583], ["O", 0.2111, 0.5618, 0.5746], ["O", 0.4806, 0.8162, 0.7899], ["O", 0.1279, 0.1356, 0.4968], ["O", 0.5078, 0.0363, 0.8097], ["N", 0.9551, 0.8954, 0.8006], ["Zr", 0.4459, 0.0968, 0.8677], ["Dy", 0.2204, 0.1547, 0.8064], ["O", 0.9597, 0.0662, 0.905], ["O", 0.7652, 0.237, 0.907], ["O", 0.7115, 0.4058, 0.5779], ["O", 0.3175, 0.3943, 0.7756], ["O", 0.3278, 0.8668, 0.7326], ["O", 0.2283, 0.0695, 0.5981], ["Dy", 0.0558, 0.2529, 0.7179], ["O", 0.5557, 0.4798, 0.6401], ["O", 0.9921, 0.3612, 0.6737], ["O", 0.3586, 0.9712, 0.8578], ["Dy", 0.9724, 0.5051, 0.9563], ["O", 0.7714, 0.6906, 0.7155], ["Dy", 0.7688, 0.6971, 0.94], ["O", 0.3993, 0.2319, 0.668], ["Dy", 0.4475, 0.3913, 0.9219], ["Dy", 0.9517, 0.77, 0.7436], ["Dy", 0.9696, 0.8091, 0.5212], ["O", 0.8431, 0.1814, 0.6942], ["Dy", 0.3544, 0.9554, 0.609], ["O", 0.8713, 0.1659, 0.8344], ["Dy", 0.7275, 0.2632, 0.8458], ["O", 0.1176, 0.2773, 0.7852], ["O", 0.9504, 0.6745, 0.9568], ["Zr", 0.2466, 0.8582, 0.6811], ["N", 0.4545, 0.517, 0.5293], ["O", 0.7254, 0.012, 0.6773], ["Dy", 0.0456, 0.354, 0.5318], ["O", 0.0971, 0.3036, 0.8939], ["N", 0.6817, 0.3287, 0.7043], ["O", 0.3883, 0.5501, 0.9435], ["O", 0.6065, 0.7046, 0.5727], ["O", 0.8218, 0.9521, 0.8555], ["O", 0.9801, 0.1185, 0.7681]]}, "structure_after_r2scan": {"lattice_angstrom": [[13.113, 0.0, 0.0], [0.0, 13.113, 0.0], [0.0, 0.0, 34.913]], "sites_fractional": [["In", 0.0302, 0.0343, 0.466], ["In", 0.2199, 0.2432, 0.4715], ["In", 0.9792, 0.4843, 0.4639], ["In", 0.2846, 0.7618, 0.4666], ["In", 0.4655, 0.9648, 0.4556], ["In", 0.7953, 0.2494, 0.4874], ["In", 0.5274, 0.5082, 0.4768], ["In", 0.7241, 0.7257, 0.4707], ["Sb", 0.1216, 0.3755, 0.4183], ["Sb", 0.3693, 0.1366, 0.4257], ["Sb", 0.1276, 0.8696, 0.4269], ["Sb", 0.3842, 0.6097, 0.4217], ["Sb", 0.6438, 0.3646, 0.4339], ["Sb", 0.8765, 0.1308, 0.4242], ["Sb", 0.6364, 0.8768, 0.4215], ["Sb", 0.8667, 0.6257, 0.4225], ["In", 0.9979, 0.2488, 0.3741], ["In", 0.2501, 0.0012, 0.377], ["In", 0.9999, 0.7501, 0.3764], ["In", 0.2523, 0.5011, 0.3744], ["In", 0.5089, 0.2585, 0.3793], ["In", 0.7558, 0.0039, 0.3753], ["In", 0.5016, 0.7485, 0.377], ["In", 0.7429, 0.4915, 0.3771], ["Sb", 0.125, 0.125, 0.3286], ["Sb", 0.375, 0.375, 0.3286], ["Sb", 0.125, 0.625, 0.3286], ["Sb", 0.375, 0.875, 0.3286], ["Sb", 0.625, 0.125, 0.3286], ["Sb", 0.875, 0.375, 0.3286], ["Sb", 0.625, 0.625, 0.3286], ["Sb", 0.875, 0.875, 0.3286], ["In", 0.0, 0.0, 0.2817], ["In", 0.25, 0.25, 0.2817], ["In", 0.0, 0.5, 0.2817], ["In", 0.25, 0.75, 0.2817], ["In", 0.5, 0.0, 0.2817], ["In", 0.75, 0.25, 0.2817], ["In", 0.5, 0.5, 0.2817], ["In", 0.75, 0.75, 0.2817], ["Sb", 0.125, 0.375, 0.2347], ["Sb", 0.375, 0.125, 0.2347], ["Sb", 0.125, 0.875, 0.2347], ["Sb", 0.375, 0.625, 0.2347], ["Sb", 0.625, 0.375, 0.2347], ["Sb", 0.875, 0.125, 0.2347], ["Sb", 0.625, 0.875, 0.2347], ["Sb", 0.875, 0.625, 0.2347], ["In", 0.0, 0.25, 0.1878], ["In", 0.25, 0.0, 0.1878], ["In", 0.0, 0.75, 0.1878], ["In", 0.25, 0.5, 0.1878], ["In", 0.5, 0.25, 0.1878], ["In", 0.75, 0.0, 0.1878], ["In", 0.5, 0.75, 0.1878], ["In", 0.75, 0.5, 0.1878], ["Sb", 0.125, 0.125, 0.1408], ["Sb", 0.375, 0.375, 0.1408], ["Sb", 0.125, 0.625, 0.1408], ["Sb", 0.375, 0.875, 0.1408], ["Sb", 0.625, 0.125, 0.1408], ["Sb", 0.875, 0.375, 0.1408], ["Sb", 0.625, 0.625, 0.1408], ["Sb", 0.875, 0.875, 0.1408], ["In", 0.9977, 0.0035, 0.0914], ["In", 0.2438, 0.2563, 0.092], ["In", 0.0007, 0.4979, 0.0919], ["In", 0.2422, 0.7556, 0.0911], ["In", 0.4896, 0.0105, 0.0954], ["In", 0.7558, 0.2474, 0.0908], ["In", 0.4929, 0.5057, 0.0948], ["In", 0.7492, 0.7523, 0.0963], ["Sb", 0.1334, 0.3858, 0.0417], ["Sb", 0.3745, 0.1327, 0.0445], ["Sb", 0.1241, 0.8896, 0.0401], ["Sb", 0.365, 0.6219, 0.0454], ["Sb", 0.6208, 0.3824, 0.0488], ["Sb", 0.8868, 0.1304, 0.0384], ["Sb", 0.6274, 0.8914, 0.0528], ["Sb", 0.8808, 0.6431, 0.0488], ["In", 0.0412, 0.2429, 0.9886], ["In", 0.2344, 0.0434, 0.9928], ["In", 0.9656, 0.8001, 0.9934], ["In", 0.28, 0.4906, 0.985], ["In", 0.4859, 0.2725, 0.9992], ["In", 0.7647, 0.977, 0.0007], ["In", 0.5163, 0.7488, 0.0138], ["In", 0.7175, 0.545, 0.0105], ["O", 0.4679, 0.4573, 0.8596], ["O", 0.2668, 0.9559, 0.9441], ["O", 0.7938, 0.5226, 0.9557], ["Zr", 0.1776, 0.1042, 0.6554], ["Dy", 0.4675, 0.7227, 0.5242], ["O", 0.0299, 0.1486, 0.664], ["O", 0.9013, 0.3363, 0.7407], ["Dy", 0.6245, 0.9145, 0.7884], ["Zr", 0.3546, 0.3867, 0.8341], ["O", 0.2121, 0.7136, 0.6914], ["Zr", 0.6668, 0.3819, 0.7582], ["Dy", 0.3949, 0.8884, 0.9138], ["Dy", 0.4095, 0.5675, 0.6641], ["Dy", 0.0648, 0.9743, 0.7446], ["O", 0.6365, 0.675, 0.9017], ["O", 0.092, 0.754, 0.5597], ["Dy", 0.275, 0.3437, 0.6811], ["O", 0.5639, 0.619, 0.8176], ["Zr", 0.8661, 0.9492, 0.914], ["O", 0.1474, 0.3892, 0.7195], ["O", 0.2996, 0.6763, 0.5188], ["Zr", 0.2297, 0.2178, 0.9098], ["Dy", 0.8928, 0.6624, 0.656], ["Zr", 0.8767, 0.033, 0.8029], ["Zr", 0.1676, 0.4354, 0.776], ["Dy", 0.5415, 0.3206, 0.6663], ["Dy", 0.4775, 0.789, 0.7139], ["O", 0.6851, 0.2372, 0.7822], ["Dy", 0.0508, 0.5857, 0.5754], ["O", 0.5107, 0.0119, 0.9104], ["O", 0.8597, 0.6157, 0.5908], ["Zr", 0.864, 0.8011, 0.8346], ["O", 0.6252, 0.6578, 0.9819], ["Zr", 0.8404, 0.4628, 0.605], ["O", 0.9977, 0.7155, 0.8438], ["O", 0.162, 0.571, 0.75], ["O", 0.804, 0.1002, 0.6118], ["Dy", 0.9173, 0.5097, 0.746], ["O", 0.9427, 0.3314, 0.9524], ["O", 0.4305, 0.7236, 0.8845], ["O", 0.7514, 0.0224, 0.943], ["Dy", 0.5602, 0.5338, 0.5806], ["Zr", 0.0282, 0.2953, 0.6232], ["Dy", 0.4455, 0.4998, 0.7558], ["Zr", 0.8337, 0.328, 0.6843], ["Dy", 0.938, 0.2363, 0.8971], ["N", 0.4143, 0.8415, 0.4825], ["O", 0.8606, 0.7869, 0.896], ["Dy", 0.6675, 0.5794, 0.6817], ["Dy", 0.7139, 0.6373, 0.7814], ["Dy", 0.1312, 0.5724, 0.6844], ["O", 0.3573, 0.5955, 0.7977], ["Zr", 0.74, 0.2424, 0.5882], ["N", 0.1507, 0.1499, 0.958], ["O", 0.8514, 0.3007, 0.6239], ["N", 0.2189, 0.1716, 0.7069], ["O", 0.3719, 0.2262, 0.8299], ["O", 0.051, 0.6588, 0.6334], ["O", 0.7451, 0.0307, 0.7746], ["O", 0.6191, 0.8664, 0.7297], ["O", 0.2131, 0.4581, 0.8331], ["Dy", 0.9021, 0.0378, 0.662], ["O", 0.1751, 0.2661, 0.6363], ["Dy", 0.9112, 0.5307, 0.8395], ["O", 0.389, 0.8144, 0.658], ["Dy", 0.7042, 0.1342, 0.7255], ["Zr", 0.6253, 0.5462, 0.8651], ["Dy", 0.5042, 0.1894, 0.7861], ["O", 0.4289, 0.4234, 0.6988], ["O", 0.8883, 0.6479, 0.785], ["Dy", 0.121, 0.9919, 0.9121], ["O", 0.1098, 0.8063, 0.7551], ["Dy", 0.2839, 0.5055, 0.5259], ["Dy", 0.041, 0.8398, 0.6173], ["O", 0.0337, 0.2165, 0.5709], ["O", 0.9061, 0.9229, 0.7226], ["O", 0.1341, 0.8488, 0.8823], ["O", 0.4275, 0.6293, 0.6046], ["O", 0.2107, 0.3513, 0.5146], ["O", 0.5272, 0.3657, 0.7824], ["Zr", 0.5079, 0.7744, 0.6157], ["Dy", 0.1217, 0.8384, 0.8207], ["Dy", 0.6334, 0.1351, 0.9227], ["Dy", 0.7585, 0.8474, 0.6937], ["N", 0.9944, 0.4244, 0.5899], ["Zr", 0.4275, 0.7033, 0.8257], ["O", 0.7777, 0.4718, 0.7812], ["Dy", 0.954, 0.2869, 0.7988], ["N", 0.8161, 0.4923, 0.6621], ["Dy", 0.7084, 0.3826, 0.9319], ["O", 0.8955, 0.3584, 0.852], ["Dy", 0.1504, 0.4526, 0.8904], ["O", 0.1818, 0.989, 0.7942], ["Dy", 0.267, 0.7163, 0.5823], ["Zr", 0.3702, 0.1173, 0.7079], ["O", 0.7335, 0.7962, 0.8035], ["O", 0.4005, 0.642, 0.723], ["O", 0.6158, 0.2026, 0.6193], ["Zr", 0.5013, 0.6496, 0.9318], ["O", 0.0008, 0.8865, 0.9403], ["O", 0.2609, 0.4979, 0.6583], ["O", 0.0535, 0.5229, 0.5145], ["O", 0.5989, 0.6497, 0.4891], ["O", 0.9174, 0.3537, 0.4924], ["O", 0.9048, 0.8354, 0.5761], ["Dy", 0.8515, 0.0112, 0.5637], ["O", 0.1223, 0.9584, 0.6823], ["O", 0.4633, 0.7826, 0.9588], ["Dy", 0.1015, 0.075, 0.5592], ["O", 0.5872, 0.1746, 0.8629], ["O", 0.7382, 0.7407, 0.6383], ["Dy", 0.2592, 0.7012, 0.7553], ["O", 0.69, 0.4077, 0.8697], ["N", 0.7762, 0.1698, 0.5381], ["O", 0.5214, 0.932, 0.6245], ["O", 0.3201, 0.0141, 0.6685], ["O", 0.8159, 0.8426, 0.9732], ["O", 0.0103, 0.456, 0.7938], ["O", 0.9853, 0.9714, 0.5199], ["O", 0.2858, 0.7851, 0.8118], ["Dy", 0.3579, 0.939, 0.7941], ["O", 0.8063, 0.7581, 0.5197], ["O", 0.2159, 0.8492, 0.6208], ["O", 0.1872, 0.1183, 0.8701], ["O", 0.3532, 0.1036, 0.767], ["O", 0.6137, 0.533, 0.739], ["O", 0.7192, 0.9161, 0.5826], ["O", 0.981, 0.6256, 0.7087], ["Dy", 0.6488, 0.0324, 0.6244], ["N", 0.4057, 0.8169, 0.5742], ["O", 0.3788, 0.1805, 0.9093], ["O", 0.5477, 0.6918, 0.6682], ["O", 0.5301, 0.1425, 0.7257], ["O", 0.1471, 0.5022, 0.9517], ["Zr", 0.7615, 0.7658, 0.5812], ["O", 0.5804, 0.5, 0.9227], ["O", 0.7626, 0.6015, 0.846], ["N", 0.5786, 0.2801, 0.9505], ["O", 0.0011, 0.5432, 0.8947], ["Dy", 0.0247, 0.7336, 0.9041], ["O", 0.9971, 0.0041, 0.6024], ["O", 0.2967, 0.3617, 0.8914], ["O", 0.3614, 0.3548, 0.976], ["O", 0.9159, 0.8308, 0.6585], ["O", 0.2122, 0.5566, 0.5755], ["O", 0.4823, 0.8137, 0.79], ["O", 0.1282, 0.1302, 0.4969], ["O", 0.5089, 0.0317, 0.8106], ["N", 0.957, 0.8937, 0.8007], ["Zr", 0.4461, 0.0949, 0.8679], ["Dy", 0.2203, 0.1505, 0.8059], ["O", 0.9619, 0.0655, 0.906], ["O", 0.7663, 0.2343, 0.9068], ["O", 0.7125, 0.4026, 0.5793], ["O", 0.3193, 0.39, 0.7756], ["O", 0.3299, 0.8655, 0.7327], ["O", 0.2275, 0.0658, 0.5987], ["Dy", 0.0559, 0.2467, 0.7186], ["O", 0.5567, 0.4788, 0.6409], ["O", 0.9917, 0.3542, 0.6748], ["O", 0.3588, 0.9692, 0.8584], ["Dy", 0.9733, 0.5027, 0.9544], ["O", 0.7751, 0.6858, 0.7169], ["Dy", 0.7694, 0.6954, 0.9404], ["O", 0.4012, 0.2291, 0.6705], ["Dy", 0.4482, 0.3904, 0.9219], ["Dy", 0.9519, 0.7632, 0.7448], ["Dy", 0.9705, 0.8042, 0.5227], ["O", 0.8438, 0.1746, 0.694], ["Dy", 0.3555, 0.9521, 0.6089], ["O", 0.8743, 0.1655, 0.8351], ["Dy", 0.7285, 0.26, 0.8454], ["O", 0.1181, 0.2743, 0.7856], ["O", 0.9503, 0.6715, 0.9571], ["Zr", 0.2489, 0.8561, 0.6811], ["N", 0.457, 0.514, 0.5304], ["O", 0.7266, 0.0072, 0.6772], ["Dy", 0.0455, 0.3518, 0.5328], ["O", 0.0979, 0.3019, 0.8952], ["N", 0.6812, 0.3214, 0.7046], ["O", 0.3898, 0.5482, 0.9435], ["O", 0.6091, 0.7015, 0.5739], ["O", 0.826, 0.9515, 0.8563], ["O", 0.9823, 0.1145, 0.768]]}, "definitions": "The barrier for holes is the channel's valence edge less the insulator's, and that for electrons is the insulator's conduction edge less the channel's. By our own rule, the glass's valence edge passes over one filled level for every 20 anions, which in oxides usually puts it 0.2 to 0.7 eV under the highest, and with nitrogen can put it further. Its conduction edge passes over up to as many empty levels that are spread over fewer than ten atoms.", "notes_on_the_results": {"caveats": ["The channel has next to no gap in this calculation, and any that the real one has would lower the barrier for electrons."]}, "run_times": ["r²SCAN and HSE06 on the channel's crystal in our DFT code (8 atoms): 59 s on 16 vCPUs (AMD EPYC).", "melt, quench and vibrations of the glass with PET-MAD, 6 runs (103 atoms): 1,175 to 1,328 s each on 4 vCPUs (Intel Xeon).", "r²SCAN relaxation of the glass in our DFT code, 6 runs (103 atoms): 231 to 883 s each on 16 vCPUs (AMD EPYC, Intel Xeon).", "levels of the glass in our DFT code, once with HSE06 and twice with dielectric-dependent PBE0, 6 runs (103 atoms): 333 to 841 s each on 16 vCPUs (AMD EPYC, Intel Xeon).", "melt and quench of the insulator on the channel with PET-MAD, 10 runs (272 atoms): 705 to 1,383 s each on 16 vCPUs (AMD EPYC, Intel Xeon).", "r²SCAN relaxation of the stack in our DFT code, 10 runs (272 atoms): 564 to 2,180 s each on 16 vCPUs (Intel Xeon)."]}